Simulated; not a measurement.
{"formula": "InP", "space_group": "P6_3mc", "property": "point defect", "of": {"defect": "interstitial In"}, "method": {"name": "r²SCAN+rVV10 supercell at one k-point, searched from several starting structures in PBEsol, corrected for its size, and set against HSE06's band edges", "program": "VASP 6.6.1, with our DFT code for the band edges and the permittivity, and pydefect 0.10.1 for the correction", "known_error": "This sort of defect wasn't checked systematically, but donors' levels deeper than 0.1 eV were 0.4 eV from measured ones on average, and anion vacancies' 0.6 eV; formation energies were 0.5 eV off for Schottky and Frenkel pairs, nearly all in halides, and a like calculation of neutral oxygen vacancies was 0.8 eV off."}, "notes": ["Charges from +3 to −3 were calculated, in a supercell of 48 atoms whose images lie 10.8 Å apart. There, at one mean-value k-point, away from Γ, VASP relaxed 21 defect structures with PBEsol, and then, with r²SCAN+rVV10, the best at each charge that the defect held. A relaxation stops, often at its first step in the second functional, once it is predicted to gain under 4 meV more in the first or 8 meV in the second, and that gain is counted. One that runs out of steps may have up to 50 meV left. The size correction (after Kumagai and Oba) uses a static permittivity of 11.8 to 12.5 by axis.", "Each charge's spin was chosen in PBEsol, at a k-point that splits degenerate levels, so a higher one may be the true one. Only the nearest neighbours are listed, so longer bonds may be left out.", "The remaining notes are on the crystal's structure and ground state.", "The gap in r²SCAN+rVV10 is typically 20 to 30% too narrow, by our tests."], "caution": "Some of these results are doubtful; see the notes after them.", "values": {"host_band_gap_eV": 1.48, "stable_charges": [2, 1, 0], "transition_levels": [{"charges": "+2/+1", "above_valence_band_eV": 0.25, "below_conduction_band_eV": 1.23}, {"charges": "+1/0", "above_valence_band_eV": 1.47, "below_conduction_band_eV": 0.01, "kind": "shallow donor"}], "formation_energy_with_fermi_level_at_valence_band_top_eV": {"+2": 1.25, "+1": 1.5, "0": 2.96}, "formation_energy_with_fermi_level_in_mid_gap_eV": 2.24, "growth_for_these_energies": {"favours_the_defect": "most", "chemical_potentials_from_elements_at_0_K_eV": {"In": 0.0}, "in_equilibrium_with": ["elemental In"]}, "opposite_growth": {"chemical_potentials_from_elements_at_0_K_eV": {"In": -0.7}, "in_equilibrium_with": ["elemental P"], "adds_to_formation_energy_eV": 0.7}, "unpaired_electrons": {"+2": 1, "+1": 0}, "capture_of_a_carrier": {"charge_before": 2, "captures": "electron", "zero_phonon_line_eV": 1.23, "relaxation_energy_eV": 0.12, "mean_phonon_energy_meV": 31, "huang_rhys_factor": 4.0, "classical_barrier_to_nonradiative_capture_eV": 2.45, "emission_peak_if_radiative_eV": 1.1, "emission_width_at_300_K_eV": 0.2}}, "structure": {"cell": {"a": 4.155, "c": 6.82}, "sites": [["In", "2b", "1/3", "2/3", 0], ["P", "2b", "1/3", "2/3", 0.3745]], "relaxed_in": "r²SCAN+rVV10", "starting_structure": "a calculated one from the Open Quantum Materials Database"}, "ground_state": {"method": "r²SCAN+rVV10", "program": "our DFT code", "energy_above_hull_meV_per_atom": 0, "magnetic_order": "none"}, "notes_on_the_results": {"notes": ["Aligned by the mean electrostatic potential, HSE06's valence-band top lies 0.22 eV below r²SCAN+rVV10's, and its conduction-band bottom 0.12 eV above r²SCAN+rVV10's, whose gap is 1.13 eV with the supercell's settings. Unless it is said below, a deep level stays put while those edges move, so its depth changes by that edge's shift.", "The level (+1/0) is shallow: no deeper state of its electron was found by a search that began in PBEsol, and a hydrogen-like model with a calculated band mass of 0.1 free-electron masses binds it by under 0.01 eV.", "At a charge of +2, with one unpaired electron and 38% of the atoms' spin on one In, it has 6 P at 2.73 to 3.16 Å and 3 In at 2.95 to 2.99 Å. At a charge of +1, it has 6 P at 2.78 to 3.13 Å and 6 In at 2.93 to 3.35 Å.", "At a charge of +2 the defect can capture an electron from the conduction-band bottom, which frees 1.23 eV. The atoms then move, by 1.8 amu^½ Å in mass-weighted distance, and give 0.12 eV to phonons, so the emission peaks at 1.10 eV. Of that relaxation, 0.03 eV is the correction for the cell's size, mostly for the ions' polarisation beyond it. The motion and its forces are only those within the cell. By the forces that set off that motion, the phonons' mean energy is 31 meV, and so the Huang–Rhys factor is 4.0. That makes the band 0.15 eV wide at half its height in the cold, and 0.20 eV at 300 K. The two states' parabolas cross 2.5 eV up, which is the classical barrier to capture without light. Any error in HSE06's gap passes into these energies. Stiff modes rule the phonons' mean energy, so the Huang–Rhys factor is a lower bound. In our tests in GaN, this method's emission peaks were 0.15 to 0.9 eV too low.", "At a charge of −3 at least one starting structure didn't settle, or rearranged the whole cell, and is left out. That near the valence-band top, and at so high a charge, (+2/+1) may not lie in the gap at all, given the error of the correction for the cell's size.", "These numbers aren't settled, and are only for information. With the Fermi level at the valence-band top, the formation energy came out at 1.32 eV at a charge of +3.", "With the Fermi level at the valence-band top, the formation energy is 5.31 eV at a charge of −1, 7.43 eV at −2 and 9.72 eV at −3. By these runs those charges are never stable, and in a larger cell the defect may not keep them.", "Another form of this crystal is 5 meV per atom lower, so this one may be unstable to a distortion that this supercell can't hold."]}, "run_times": {"this_property": ["Our DFT code, r²SCAN single point, 2 runs (4 atoms): 5 s (144 k-points) and 6 s (486 k-points) on 4 vCPUs (AMD EPYC).", "Our DFT code, r²SCAN single point with band energies, 3 runs (4 atoms): from 6 s (245 k-points, bands at 4 k-points) to 9 s (144 k-points, bands at 3 k-points) on 4 vCPUs, summing to 23 s.", "Our DFT code, HSE06 single point (4 atoms, 196 k-points): 13 s on 16 vCPUs (AMD EPYC).", "Our DFT code, r²SCAN DFPT Γ-point phonons, permittivity and Born charges with their ground state (4 atoms, 320 k-points, 847-point k-mesh for the density and further k-points of its own for the field's response): 73 s on 4 vCPUs (AMD EPYC).", "pydefect, finite-size charge corrections, 27 runs: 1 to 3 s each on 4 vCPUs (AMD EPYC), summing to 61 s.", "Its runs, timed or not, include those on the perfect crystal, and any on an element, but not those behind its hull of competing phases."]}}